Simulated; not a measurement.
{"formula": "NdMn4Al8", "space_group": "I4/mmm", "property": "Bader charges", "method": {"name": "r²SCAN, with Bader's analysis of the density", "program": "our DFT code", "known_error": "In our tests on ten compounds of lanthanides with 4f in the core, our DFT code's charge on the lanthanide was 0.03 to 0.08 e higher than VASP's, and no other element's differed by more."}, "notes": ["Sites are numbered by element in the order of the structure's list, and are given only where an element's atoms differ by 0.05 e or more.", "A Bader charge is not an oxidation state: in a salt it's usually smaller, and in an alloy it also counts how the atoms share the space.", "Our own script averages the atoms' charges, and gives any maximum of the density on a bond between two like atoms of a non-metal or metalloid to those atoms.", "Electrons between the atoms, as in an electride, count as an atom's unless the density has a maximum there.", "The remaining notes are on the crystal's structure and ground state.", "Nd is calculated as trivalent, with its 4f electrons held in the core, so their moment and levels are left out. Its PAW file is pslibrary's, regenerated with an added f projector that was set by agreement with VASP.", "A non-collinear magnetic order, of which none was calculated, may be lower.", "r²SCAN can give a metal moments that are too large, or that the real one lacks, and can choose the wrong order."], "caution": "The crystal's structure or ground state is in some doubt; see the notes after the results.", "structure": {"cell": {"a": 8.976, "c": 5.118}, "sites": [["Nd", "2a", 0, 0, 0], ["Mn", "8f", 0.25, 0.25, 0.25], ["Al", "8i", 0.3444, 0, 0], ["Al", "8j", 0.2762, 0.5, 0]], "relaxed_in": "r²SCAN", "starting_structure": "a calculated one from the Materials Project"}, "values": {"mean_charges_e": {"Nd": 1.32, "Mn": -0.99, "Al": 0.33}, "charges_of_unlike_sites_e": {"Al1": 0.28, "Al2": 0.37}, "mean_basin_volumes_Å3": {"Nd": 19.4, "Mn": 17.9, "Al": 14.4}}, "ground_state": {"method": "r²SCAN", "program": "our DFT code", "energy_above_hull_meV_per_atom": 9, "magnetic_order_without_4f_moments": "antiferromagnetic"}, "notes_on_the_results": {"notes": ["The remaining notes are on the crystal's structure and ground state.", "Against the structure on which the magnetic orders were first compared, the lowest one's relaxation strains the crystal by up to 2.0% and shifts atoms by up to 0.04 Å."]}, "run_times": {"this_property": ["Our DFT code, r²SCAN single point with Bader charges (26 atoms, 324 k-points, spin-polarised): 73 s on 16 vCPUs (AMD EPYC)."]}}